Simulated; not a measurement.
{"material": "amorphous SiO₂/largely crystalline HfO₂ with an oxide layer of 75% Be and 25% Ta", "family": "dipole layers between amorphous silica and largely crystalline hafnia", "design": {"dopant": "Be", "codopant": "Ta", "share": 25}, "added_cations_1e14_per_cm2": {"Be": 5.44, "Ta": 1.81}, "method": "Learned potentials made this structure. NEP89 quenched the two films, and PET-MAD relaxed them, and then, with every mass set to 25 u, melted the middle of the stack at 5000 K, held it at 3200 K for 4.5 ps, cooled it to 1400 K in 9 ps and then to 100 K, and relaxed it. r²SCAN at 500 eV (PAW, Γ point, dipole correction) then relaxed it for up to 12 steps, towards 0.12 eV/Å. Atoms tagged 0 stayed where the potentials put them, and those tagged 2 moved as one body. The undoped stacks' and crystalline oxides' values were calculated beforehand in the DFT code, with the same PAW files. A threshold shift is the vacuum step of a blank, which is the same stack with a layer of HfO₂, less this stack's.", "check_against_measurements": "This method missed its check: for six elements, differences between mean shifts were 0.32 V off, where 0.25 was allowed and predicting no change gives 0.44. That supports a large change's direction, and not its size. The other quantities are unchecked. No measured shift was compared for Be.", "limits": "There is no silicon channel, gate metal or fixed charge, and the layer was put at the interface by hand. The potentials have no explicit long-range electrostatics. PET-MAD's energies favour large dipoles more than r²SCAN's do, so it probably exaggerates differences between layers. The slab's free faces can set its gap. The melt's height is fixed by an assumed volume for each oxide, which the added thickness mostly repeats.", "note": "This is one small glass. Its step scatters from glass to glass by 0.6 to 1.2 V, depending on the layer, so only the mean of many is a prediction. A state's shares are as the DFT code divides it among the atoms, and another division would give other shares.", "zero_of_the_shifts": "The blank only adds HfO₂ to HfO₂, which should shift nothing, yet its vacuum step lies 0.26 ± 0.05 V from that of the stack with no layer, for an unknown cause. So the zero of these shifts is unsure by about that much, and those from the blank were mostly more negative than the measured ones.", "threshold_shift_of_all_cells_V": {"mean": 0.172, "standard_error": 0.075, "cells": 128, "mean_from_the_stack_with_no_layer": 0.437}, "r2SCAN": {"vacuum_step_hafnia_less_silica_eV": -1.15, "slab_gap_eV": 3.9, "highest_filled_state_shares": {"O": 0.95, "Si": 0.0, "Hf": 0.05, "Be": 0.0, "Ta": 0.0}, "lowest_empty_state_shares": {"O": 0.33, "Si": 0.0, "Hf": 0.29, "Be": 0.01, "Ta": 0.37}, "threshold_shift_V": -0.773, "largest_force_left_eV_per_angstrom": 1.103, "dopants": {"Be": {"effective_coordination_number": 3.53, "oxygen_bond_angstrom": 1.61, "share_of_its_oxygens_on_Si": 0.39, "share_of_its_oxygens_on_Hf": 0.78}, "Ta": {"effective_coordination_number": 4.52, "oxygen_bond_angstrom": 1.899, "share_of_its_oxygens_on_Si": 0.12, "share_of_its_oxygens_on_Hf": 0.75}}, "Si_O_Si_bridges": 43, "oxygens_on_one_Si": 11, "O_O_bonds": 0}, "structure_from_the_learned_potentials": {"cell_angstrom": [10.5, 10.5, 28.0], "elements": "O O O O O Si O Si O O O O Si O Si O Si O Si O O O O Si O Si Si Si O Si O O O Si O Si Si O Si Si O O Si O O Si O Si O O O O O O O Si Si O O O O Si O O O O O O Si O O Si O O O O Hf O Hf Hf Hf Hf O O O O O O O Hf O O O O O O Hf O Hf Hf O O O O O O Hf O O O O Hf O Hf O O O Hf O Hf O O O O Hf O O O O O Hf Hf Hf O O Hf Hf O O Hf O Hf Hf Hf O O Be Be Be O O O Ta O Be O O O Be O Be Ta O", "tags": "1110100010101001100111111110100100011111110100100011001110100000010000101121112222212122212111212212111121221121212122222211221222121111121121121111111111111111111", "positions_angstrom": [[3.442, 2.147, 9.578], [2.511, 7.473, 9.613], [5.006, 7.209, 10.054], [7.817, 4.798, 7.91], [0.326, 4.388, 15.152], [1.522, 1.25, 6.159], [5.402, 3.393, 7.653], [4.64, 0.647, 6.29], [7.528, 0.423, 12.08], [2.52, 8.545, 5.339], [3.854, 4.928, 9.598], [1.077, 5.396, 6.64], [4.262, 0.786, 9.303], [9.558, 6.74, 7.871], [8.636, 4.002, 6.754], [9.774, 1.064, 9.612], [2.262, 8.51, 14.102], [3.071, 0.876, 6.045], [10.462, 2.067, 8.512], [5.242, 9.562, 12.343], [1.183, 8.302, 12.922], [7.582, 6.696, 9.695], [3.837, 9.714, 17.535], [9.504, 5.278, 11.431], [1.524, 1.146, 11.128], [10.403, 8.263, 11.955], [6.262, 10.258, 11.311], [1.106, 8.886, 6.056], [8.102, 4.943, 12.227], [4.436, 5.568, 5.658], [0.708, 10.421, 5.596], [0.914, 3.029, 9.553], [4.964, 9.688, 5.657], [10.241, 6.297, 6.452], [1.336, 2.779, 5.554], [8.565, 10.164, 13.171], [3.602, 6.432, 10.234], [9.899, 0.66, 12.443], [3.656, 4.606, 12.455], [0.07, 0.463, 10.946], [3.177, 6.016, 11.74], [9.449, 4.906, 9.875], [2.011, 4.146, 6.186], [0.133, 9.344, 10.754], [1.316, 8.785, 7.683], [4.153, 4.334, 8.138], [2.756, 3.423, 11.731], [5.995, 3.208, 6.129], [0.04, 7.7, 5.674], [4.352, 5.691, 7.279], [10.085, 6.785, 11.439], [3.726, 7.843, 13.733], [7.597, 3.036, 6.023], [9.241, 5.176, 5.784], [3.159, 10.079, 9.391], [2.143, 2.531, 10.507], [6.494, 7.511, 10.543], [9.753, 3.099, 7.495], [6.873, 9.063, 10.379], [5.626, 4.54, 5.264], [3.855, 8.33, 7.578], [4.02, 8.399, 5.948], [4.667, 7.1, 5.212], [5.421, 1.825, 5.525], [1.115, 1.322, 7.704], [5.448, 0.785, 10.395], [2.792, 3.655, 7.539], [5.012, 0.698, 7.875], [2.661, 8.774, 8.6], [3.067, 4.83, 5.144], [6.778, 2.967, 15.681], [8.626, 5.834, 8.84], [10.341, 8.606, 16.681], [5.714, 0.594, 19.179], [2.194, 2.08, 22.855], [2.29, 9.94, 14.748], [3.947, 4.867, 18.453], [5.587, 5.893, 19.258], [7.444, 8.478, 22.428], [2.192, 5.892, 21.332], [0.444, 8.479, 22.43], [0.444, 3.227, 22.43], [7.444, 7.005, 21.04], [9.384, 6.022, 19.206], [0.443, 9.729, 20.845], [1.896, 8.453, 19.042], [0.444, 1.756, 21.04], [5.695, 7.333, 22.854], [0.444, 4.479, 20.847], [2.114, 3.41, 15.358], [9.192, 9.772, 22.801], [7.35, 5.653, 17.186], [10.354, 3.027, 18.11], [9.031, 8.675, 12.739], [9.193, 2.08, 22.854], [6.11, 8.42, 18.574], [3.944, 8.478, 22.431], [7.443, 1.755, 21.04], [5.77, 8.258, 13.706], [5.693, 5.891, 21.332], [0.555, 0.511, 16.668], [3.192, 4.624, 14.076], [2.204, 4.252, 17.213], [2.224, 5.598, 19.328], [2.193, 7.331, 22.856], [9.194, 0.54, 19.258], [5.693, 0.642, 21.329], [9.194, 7.331, 22.855], [3.734, 6.896, 17.556], [5.172, 8.335, 15.69], [3.942, 4.477, 20.849], [0.052, 7.872, 18.64], [7.443, 9.728, 20.844], [0.583, 4.777, 18.512], [3.942, 9.728, 20.847], [7.164, 9.785, 14.219], [2.191, 9.773, 22.804], [2.193, 0.642, 21.33], [0.444, 7.006, 21.041], [9.194, 0.643, 21.329], [5.693, 2.082, 22.855], [5.693, 4.523, 22.806], [2.938, 1.729, 16.249], [8.328, 0.119, 16.918], [7.443, 3.227, 22.43], [3.944, 1.755, 21.041], [8.201, 5.252, 14.77], [3.943, 7.004, 21.044], [7.441, 4.478, 20.847], [2.19, 4.522, 22.807], [4.039, 1.284, 17.942], [9.194, 5.892, 21.331], [7.348, 6.799, 18.781], [9.387, 0.066, 14.639], [5.676, 0.478, 16.395], [7.387, 10.086, 18.697], [3.832, 8.363, 18.926], [9.193, 4.521, 22.803], [2.311, 1.051, 19.108], [7.364, 0.995, 15.469], [5.694, 9.773, 22.803], [0.403, 1.227, 18.47], [3.943, 6.629, 15.575], [3.944, 3.227, 22.431], [0.513, 6.4, 17.33], [5.27, 4.525, 12.349], [1.791, 0.715, 15.51], [4.921, 9.627, 16.441], [10.239, 1.32, 13.97], [1.932, 7.344, 15.277], [6.508, 7.016, 12.127], [5.764, 6.181, 14.536], [6.565, 4.828, 15.743], [10.474, 4.365, 12.364], [9.852, 10.058, 16.207], [4.734, 4.897, 16.438], [8.625, 8.42, 18.789], [1.103, 1.868, 14.495], [6.546, 5.384, 12.365], [8.91, 2.374, 14.201], [0.707, 7.427, 16.201], [9.443, 4.129, 13.977], [4.616, 3.06, 18.402]]}, "structure_after_r2SCAN": {"cell_angstrom": [10.5, 10.5, 28.0], "elements": "O O O O O Si O Si O O O O Si O Si O Si O Si O O O O Si O Si Si Si O Si O O O Si O Si Si O Si Si O O Si O O Si O Si O O O O O O O Si Si O O O O Si O O O O O O Si O O Si O O O O Hf O Hf Hf Hf Hf O O O O O O O Hf O O O O O O Hf O Hf Hf O O O O O O Hf O O O O Hf O Hf O O O Hf O Hf O O O O Hf O O O O O Hf Hf Hf O O Hf Hf O O Hf O Hf Hf Hf O O Be Be Be O O O Ta O Be O O O Be O Be Ta O", "tags": "1110100010101001100111111110100100011111110100100011001110100000010000101121112222212122212111212212111121221121212122222211221222121111121121121111111111111111111", "positions_angstrom": [[3.411, 2.138, 9.571], [2.508, 7.473, 9.607], [5.001, 7.181, 10.048], [7.817, 4.798, 7.91], [0.14, 4.478, 15.148], [1.522, 1.25, 6.159], [5.402, 3.393, 7.653], [4.64, 0.647, 6.29], [7.433, 0.434, 12.123], [2.52, 8.545, 5.339], [3.849, 4.924, 9.596], [1.077, 5.396, 6.64], [4.242, 0.787, 9.298], [9.558, 6.74, 7.871], [8.636, 4.002, 6.754], [9.732, 1.084, 9.591], [2.1, 8.593, 14.081], [3.071, 0.876, 6.045], [10.462, 2.067, 8.512], [5.162, 9.564, 12.396], [1.11, 8.335, 12.845], [7.582, 6.704, 9.719], [3.588, 9.863, 17.57], [9.441, 5.277, 11.444], [1.476, 1.132, 11.105], [10.325, 8.271, 11.9], [6.179, 10.249, 11.353], [1.106, 8.886, 6.056], [8.028, 5.019, 12.27], [4.436, 5.568, 5.658], [0.708, 10.421, 5.596], [0.898, 3.036, 9.543], [4.964, 9.688, 5.657], [10.241, 6.297, 6.452], [1.336, 2.779, 5.554], [8.477, 10.147, 13.159], [3.587, 6.425, 10.23], [9.816, 0.674, 12.401], [3.576, 4.607, 12.466], [0.013, 0.469, 10.922], [3.149, 6.022, 11.734], [9.4, 4.884, 9.891], [2.011, 4.146, 6.186], [0.044, 9.353, 10.702], [1.316, 8.785, 7.683], [4.153, 4.334, 8.138], [2.709, 3.422, 11.714], [5.995, 3.208, 6.129], [0.04, 7.7, 5.674], [4.352, 5.691, 7.279], [10.042, 6.776, 11.422], [3.572, 7.913, 13.765], [7.597, 3.036, 6.023], [9.241, 5.176, 5.784], [3.149, 10.077, 9.39], [2.113, 2.519, 10.5], [6.472, 7.496, 10.581], [9.753, 3.099, 7.495], [6.813, 9.057, 10.432], [5.626, 4.54, 5.264], [3.855, 8.33, 7.578], [4.02, 8.399, 5.948], [4.667, 7.1, 5.212], [5.421, 1.825, 5.525], [1.115, 1.322, 7.704], [5.397, 0.777, 10.415], [2.792, 3.655, 7.539], [5.012, 0.698, 7.875], [2.661, 8.774, 8.6], [3.067, 4.83, 5.144], [6.468, 2.882, 15.695], [8.626, 5.834, 8.84], [10.073, 8.73, 16.615], [5.234, 0.755, 19.158], [1.66, 2.253, 22.816], [2.1, 10.047, 14.653], [3.472, 4.956, 18.457], [5.075, 6.136, 19.225], [6.91, 8.65, 22.39], [1.658, 6.064, 21.294], [-0.09, 8.652, 22.392], [-0.09, 3.4, 22.392], [6.91, 7.177, 21.002], [8.886, 6.213, 19.148], [-0.091, 9.902, 20.807], [1.41, 8.599, 18.97], [-0.09, 1.929, 21.002], [5.161, 7.505, 22.816], [-0.09, 4.652, 20.809], [1.938, 3.486, 15.364], [8.658, 9.944, 22.763], [6.91, 5.679, 17.225], [9.882, 3.151, 17.996], [8.962, 8.673, 12.701], [8.659, 2.253, 22.815], [5.638, 8.618, 18.296], [3.41, 8.65, 22.393], [6.909, 1.928, 21.001], [5.63, 8.267, 13.792], [5.159, 6.064, 21.294], [0.513, 0.618, 16.566], [3.026, 4.642, 14.048], [1.796, 4.285, 17.263], [1.726, 5.758, 19.287], [1.659, 7.504, 22.818], [8.625, 0.767, 19.285], [5.159, 0.815, 21.291], [8.66, 7.503, 22.817], [3.283, 6.984, 17.518], [4.999, 8.301, 15.77], [3.408, 4.65, 20.81], [-0.437, 7.988, 18.561], [6.909, 9.901, 20.806], [0.122, 4.894, 18.45], [3.408, 9.9, 20.808], [7.114, 9.736, 14.251], [1.657, 9.945, 22.766], [1.659, 0.815, 21.292], [-0.09, 7.178, 21.003], [8.66, 0.816, 21.29], [5.16, 2.254, 22.816], [5.159, 4.696, 22.768], [2.805, 1.835, 16.24], [8.544, 0.594, 16.95], [6.91, 3.4, 22.392], [3.41, 1.928, 21.003], [7.906, 5.106, 14.838], [3.409, 7.177, 21.006], [6.907, 4.651, 20.809], [1.657, 4.695, 22.769], [3.44, 1.386, 18.129], [8.66, 6.064, 21.293], [6.857, 6.976, 18.717], [9.305, 0.103, 14.58], [6.02, 0.07, 16.644], [6.967, 10.349, 18.548], [3.323, 8.439, 18.899], [8.659, 4.694, 22.765], [1.662, 1.212, 19.09], [7.346, 1.018, 15.475], [5.16, 9.946, 22.765], [-0.229, 1.306, 18.257], [3.697, 6.709, 15.58], [3.41, 3.4, 22.393], [0.072, 6.495, 17.258], [5.196, 4.512, 12.411], [1.688, 0.812, 15.459], [5.034, 9.345, 16.97], [10.139, 1.377, 13.896], [1.689, 7.454, 15.258], [6.417, 7.031, 12.178], [5.544, 6.17, 14.557], [6.231, 4.772, 15.772], [10.353, 4.324, 12.383], [9.826, 10.196, 16.098], [4.371, 4.925, 16.445], [8.144, 8.629, 18.583], [0.974, 1.98, 14.429], [6.447, 5.414, 12.425], [8.773, 2.388, 14.214], [0.454, 7.534, 16.182], [9.261, 4.157, 13.99], [4.151, 3.158, 18.457]]}, "run_times": ["melt and quench of 2 cells with the learned potential PET-MAD, 64 runs (163 atoms): 3,108 to 7,064 s each on 4 vCPUs (AMD EPYC).", "r²SCAN relaxation, 128 runs (163 atoms): 104 to 1,560 s each on 16 vCPUs (AMD EPYC, Intel Xeon).", "HSE06 single point, 4 runs (163 atoms): 369 to 661 s each on 16 vCPUs (AMD EPYC, Intel Xeon)."]}